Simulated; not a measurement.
{"formula": "C26H24MnN6O2S2", "space_group": "P-1", "property": "orbital make-up of the electronic states", "method": {"name": "r²SCAN+rVV10, with Löwdin's projections of the states", "program": "our DFT code", "known_error": "In our tests on 61 crystals, our DFT code and VASP agreed within 0.05 eV on a centre and 1 point on a share nine times in ten, but another choice of orbitals often changes a share by 10 to 60% of itself, and typically moves a centre by 0.1 eV, or by 0.3 for an early metal's d and 0.7 for a metal's p."}, "notes": ["Our DFT code projects the states on free atoms' orbitals, made orthogonal by Löwdin's method, and our own script averages over energy, so counts and shares are approximate.", "A shell's centre is the mean energy of the middle 80% of its filled states, over all its element's atoms, and its marks are the means around their 10% and 90% points. Its count includes its share of the bonds, so a formally empty shell has one too.", "Energies are from the valence-band top, and states are counted down to −12 eV. A shell may have gaps between its marks, so its centre is a mean and needn't be a level. Weight in a distant band can pull a mark far out, and the centre too.", "The shares of the highest filled and the lowest empty state are means over any states that are degenerate with them. Those within 0.3 eV can differ, since a flatter band nearby can outweigh that state.", "The rest of the states lies in shells that aren't named, such as most elements' outer s, or in no orbital, as between the atoms. Most metals' empty p shells aren't projected on, so their neighbours' counts and shares take in part of that weight.", "The remaining notes are on the crystal's structure and ground state.", "Without a U, the gap in r²SCAN+rVV10 of a compound with moments on an open d shell can be several times too narrow.", "r²SCAN+rVV10 can choose the wrong magnetic order, or give one to a crystal that really has none."], "caution": "Some of these results are doubtful; see the notes after them.", "structure": {"cell": {"a": 5.661, "b": 8.641, "c": 12.666, "alpha": 85.59, "beta": 84.66, "gamma": 74.27}, "sites": [["N", "2i", 0.0202, 0.7663, 0.9374], ["N", "2i", 0.0537, 0.4276, 0.1468], ["N", "2i", 0.3253, 0.8913, 0.0809], ["H", "2i", 0.049, 0.4536, 0.3599], ["H", "2i", 0.1208, 0.3624, 0.6933], ["H", "2i", 0.1324, 0.05, 0.2771], ["H", "2i", 0.1994, 0.6235, 0.1531], ["H", "2i", 0.2626, 0.2033, 0.5751], ["H", "2i", 0.3058, 0.7966, 0.7], ["H", "2i", 0.3328, 0.2089, 0.1208], ["H", "2i", 0.3018, 0.4034, 0.8566], ["H", "2i", 0.3733, 0.4385, 0.208], ["H", "2i", 0.3937, 0.6457, 0.9656], ["H", "2i", 0.4161, 0.0536, 0.4127], ["H", "2i", 0.4646, 0.6558, 0.5332], ["Mn", "1a", 0, 0, 0], ["C", "2i", 0.0667, 0.5609, 0.311], ["C", "2i", 0.064, 0.1177, 0.3474], ["C", "2i", 0.113, 0.7183, 0.4685], ["C", "2i", 0.1465, 0.279, 0.1104], ["C", "2i", 0.1372, 0.2033, 0.5153], ["C", "2i", 0.1832, 0.7977, 0.639], ["C", "2i", 0.1871, 0.5153, 0.2017], ["C", "2i", 0.1861, 0.5189, 0.8791], ["C", "2i", 0.2206, 0.6399, 0.3683], ["C", "2i", 0.2292, 0.6401, 0.9313], ["C", "2i", 0.2239, 0.1191, 0.4241], ["C", "2i", 0.2719, 0.7188, 0.5465], ["C", "2i", 0.4957, 0.9067, 0.1216], ["O", "2i", 0.4326, 0.6351, 0.3357], ["S", "2i", 0.2717, 0.0683, 0.8223]], "relaxed_in": "r²SCAN+rVV10", "starting_structure": "a measured one from the Crystallography Open Database"}, "values": {"filled_shells": {"N 2p": {"electrons_per_atom": 3.5, "centre_eV": -5.42, "lower_mark_eV": -9.8, "upper_mark_eV": -2.2}, "H 1s": {"electrons_per_atom": 0.7, "centre_eV": -6.98, "lower_mark_eV": -10.8, "upper_mark_eV": -4.2}, "Mn 3d": {"electrons_per_atom": 5.2, "centre_eV": -2.25, "lower_mark_eV": -4.9, "upper_mark_eV": -0.2}, "C 2p": {"electrons_per_atom": 2.7, "centre_eV": -5.99, "lower_mark_eV": -10.4, "upper_mark_eV": -2.2}, "O 2p": {"electrons_per_atom": 4.6, "centre_eV": -4.56, "lower_mark_eV": -7.9, "upper_mark_eV": -1.7}, "S 3p": {"electrons_per_atom": 4.3, "centre_eV": -3.25, "lower_mark_eV": -7.1, "upper_mark_eV": -1.4}}, "shares_within_0.3_eV_of_the_valence_band_top_percent": {"Mn 3d": 59, "N 2p": 19, "S 3p": 6, "C 2p": 4, "H 1s": 1, "the rest": 12}, "shares_within_0.3_eV_of_the_conduction_band_bottom_percent": {"C 2p": 74, "O 2p": 18, "H 1s": 3, "the rest": 4}, "shares_of_the_highest_filled_state_percent": {"Mn 3d": 59, "N 2p": 19, "S 3p": 5, "C 2p": 4, "H 1s": 1, "the rest": 12}, "shares_of_the_lowest_empty_state_percent": {"C 2p": 77, "O 2p": 16, "H 1s": 2, "N 2p": 1, "the rest": 4}}, "ground_state": {"method": "r²SCAN+rVV10", "program": "our DFT code", "energy_above_hull_meV_per_atom": 207, "magnetic_order": "antiferromagnetic"}, "notes_on_the_results": {"notes": ["What a shell has below the lowest energy that is counted, as in the 2s bands of N, O and F, is left out, so its count can be short. That limit may run through a band here, so the marks and centres of H 1s and C 2p may depend on it.", "The remaining notes are on the crystal's structure and ground state.", "Its volume ends 7% smaller than in the measured structure from which it began. The calculation leaves out thermal and zero-point expansion."]}, "run_times": {"this_property": ["Our DFT code, r²SCAN+rVV10 single point with density of states, 2 runs (122 atoms, 210-point k-mesh for the density of states, spin-polarised): 11 min (48 k-points) and 14 min (3×3×3 k-mesh) on 16 vCPUs (AMD EPYC)."]}}